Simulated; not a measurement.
{"formula": "MgIn2Se2S2", "space_group": "R-3m", "property": "Seebeck coefficient against doping and temperature", "of": {"carriers": "holes"}, "method": {"name": "Boltzmann equation at a constant relaxation time, on r²SCAN's bands with spin–orbit coupling and without rVV10", "program": "The DFT code and BoltzTraP2 26.3.1", "known_error": "In our only tests with gaps over 1 eV in r²SCAN, on three oxides and TiCoSb, whose gaps reach 2.2 eV, it fell short of all 14 measured coefficients, typically by a third. Our checks add no k-points between the lines that a note describes, so a value can occasionally be off by several times what they show, above all where many bands cross near an edge, as in a supercell."}, "notes": ["Each mass is that of one parabolic band with as many holes and the same conductivity or Seebeck coefficient.", "While one sign of carrier conducts, the coefficient depends on how the relaxation time changes with energy, and not on its length. The second set of values has scattering in proportion to the density of states, which in doped crystals missed measurements by more, nearly always falling short, and sometimes had the wrong sign.", "Doping only moves the Fermi level in the static crystal's bands, which is crude at 10²¹ per cm³. Phonon drag and polarons are left out, and whether the crystal can be so doped or so heated isn't calculated.", "The remaining notes are on the crystal's structure and ground state.", "The gap in r²SCAN+rVV10 is typically 20 to 30% too narrow, by our tests."], "caution": "Some of these results are doubtful; see the notes after them.", "values": {"net_doping_per_cm3": [1e+18, 1e+19, 1e+20, 1e+21], "seebeck_coefficient_microvolt_per_K": {"300 K": [701, 503, 310, 126], "600 K": [776, 578, 380, 183], "900 K": [809, 611, 412, 213]}, "seebeck_coefficient_with_scattering_by_density_of_states_microvolt_per_K": {"300 K": [602, 406, 231, 115], "600 K": [740, 543, 348, 169], "900 K": [764, 594, 397, 206]}, "seebeck_coefficient_by_axis_microvolt_per_K": {"a": {"300 K": [702, 504, 311, 127], "600 K": [776, 578, 380, 183], "900 K": [808, 610, 411, 212]}, "c": {"300 K": [660, 462, 267, 102], "600 K": [769, 570, 374, 198], "900 K": [839, 644, 447, 259]}}, "conductivity_over_relaxation_time_1e18_per_ohm_m_s": {"300 K": [0.0093, 0.092, 0.91, 9.5], "600 K": [0.0096, 0.096, 0.97, 9.9], "900 K": [0.0098, 0.098, 0.98, 9.9]}, "conductivity_over_relaxation_time_by_axis_1e18_per_ohm_m_s": {"a": {"300 K": [0.013, 0.13, 1.3, 14], "600 K": [0.014, 0.14, 1.4, 14], "900 K": [0.014, 0.14, 1.4, 14]}, "c": {"300 K": [0.00099, 0.0099, 0.095, 0.69], "600 K": [0.00082, 0.0081, 0.081, 0.78], "900 K": [0.00088, 0.0088, 0.088, 0.91]}}, "undoped_seebeck_coefficient_microvolt_per_K": {"900 K": -757}, "undoped_seebeck_coefficient_with_scattering_by_density_of_states_microvolt_per_K": {"900 K": -847}, "undoped_seebeck_coefficient_by_axis_microvolt_per_K": {"a": {"900 K": -720}, "c": {"900 K": -880}}, "undoped_conductivity_over_relaxation_time_1e18_per_ohm_m_s": {"900 K": 0.00048}, "undoped_conductivity_over_relaxation_time_by_axis_1e18_per_ohm_m_s": {"a": {"900 K": 0.00055}, "c": {"900 K": 0.00033}}, "undoped_carriers_of_each_sign_per_cm3": {"900 K": 3400000000000000.0}, "fermi_level_below_the_valence_band_top_eV": {"300 K": [-0.13, -0.07, -0.01, 0.08], "600 K": [-0.33, -0.21, -0.09, 0.05], "900 K": [-0.54, -0.36, -0.18, 0.02]}, "conductivity_mass_in_electron_masses": {"300 K": [3.0, 3.0, 3.1, 3.0], "600 K": [2.9, 2.9, 2.9, 2.8], "900 K": [2.9, 2.9, 2.9, 2.8]}, "seebeck_mass_in_electron_masses": {"300 K": [5.0, 5.0, 5.1, 4.8], "600 K": [4.5, 4.5, 4.4, 4.1], "900 K": [3.8, 3.8, 3.8, 3.6]}, "highest_power_factor_over_relaxation_time_1e10_W_per_m_K2_s": {"300 K": 16, "600 K": 33, "900 K": 45}, "doping_at_that_power_factor_per_cm3": {"300 K": 8e+20, "600 K": 1e+21, "900 K": 1e+21}, "seebeck_coefficient_at_that_power_factor_microvolt_per_K": {"300 K": 147, "600 K": 183, "900 K": 213}, "gap_of_these_bands_eV": 1.61}, "structure": {"cell": {"a": 3.986, "c": 38.939}, "sites": [["Mg", "3a", 0, 0, 0], ["In", "6c", 0, 0, 0.2397], ["Se", "6c", 0, 0, 0.1259], ["S", "6c", 0, 0, 0.3009]], "relaxed_in": "r²SCAN+rVV10", "starting_structure": "a calculated one, made by putting other elements into a structure from the Materials Project or the Crystallography Open Database and relaxing it with the learned potential PET-OMat"}, "ground_state": {"method": "r²SCAN+rVV10", "program": "dft", "energy_above_hull_meV_per_atom": 9, "magnetic_order": "none"}, "notes_on_the_results": {"notes": ["The bands have a gap of 1.61 eV, against a gap of 1.65 eV without spin–orbit coupling.", "The sums count the calculated bands' states within 1.2 eV of the band edges, with BoltzTraP2's limit on the Fermi function's argument (fd._FD_XMAX) set to 60. For the second set, our script finds the mean squared velocity at each energy in bins of 0.005 meV, on up to eight randomly shifted k-meshes.", "BoltzTraP2 interpolated the bands from 1,599 k-points that symmetry leaves distinct, and misses further points near the edges by about 1 meV. The crystal's lattice planes lie up to 13.0 Å apart, so each k-point near a band edge was put on a line of 16 across the zone, at right angles to those planes. As a check, the sums were repeated with lines of half as many, and with a Fourier series that is smoother from one line to the next, each time with other random shifts. That changes the given tables of Seebeck coefficients and conductivities by 1% or less, with a coefficient's size taken as at least 86 μV/K and at most 500.", "At 900 K and light doping, the undoped crystal's own electrons and holes shrink the second set's values. Those values then hang on the gap.", "The undoped values hang on the gap, and the coefficient above all on the assumption that electrons and holes have the same relaxation time. At 900 K they hold only for a perfect crystal, since a real one's defects can outnumber so few carriers. At 300 and 600 K so few carriers cross the gap that they aren't given.", "The values without an axis are for grains of all orientations side by side. It can conduct under 5% as well along c as it does at best, so the coefficient there is of little use.", "The highest power factor is sought among the dopings of 10¹⁷ to 10²¹ per cm³ that give the coefficient the carriers' own sign, and leave the Fermi level within 0.5 eV of the gap. At 600 and 900 K it is still rising at one of those limits."]}, "run_times": {"this_property": ["r²SCAN single point, 2 runs (7 atoms): 5 s (64 k-points) and 9 s (256 k-points) on 4 vCPUs (AMD EPYC).", "r²SCAN single point with band energies, 3 runs (7 atoms, 64 k-points): from 6 s (bands at 11 k-points) to 7 s (bands at 14 k-points) on 4 vCPUs (AMD EPYC), summing to 20 s.", "r²SCAN+SOC single point with band energies, 3 runs (7 atoms, 64 k-points): from 7 s (bands at 30 k-points) to 18 s (bands at 128 k-points) on 16 vCPUs (AMD EPYC), summing to 35 s.", "r²SCAN+SOC single point with band energies (7 atoms, 64 k-points, bands at 12 k-points): 11 s on 4 vCPUs (AMD EPYC).", "r²SCAN+SOC single point with band energies, 6 runs (7 atoms, 64 k-points): from 91 s to 3.5 min (both of those: bands at 234 k-points) on 4 vCPUs (Intel Xeon), summing to 17 min.", "BoltzTraP2, band interpolation and Boltzmann transport, 3 runs (7 atoms, 11 bands): from 58 s (807 irreducible k-points) to 88 s (1,599 irreducible k-points) on 4 vCPUs (AMD EPYC), summing to 3.5 min.", "Together these used 95 vCPU-minutes."]}}